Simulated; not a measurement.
{"what": "The passage of one B atom through monolayer 1H-WSe₂ with no defect.", "series": ["Non-metal atoms through monolayer 1H-WSe₂ with no defect (the atom changes)", "B atoms through openings in monolayer 1H-WSe₂ (the opening changes)", "B atoms through sheets with no defect (the sheet changes)"], "method": "Plane-wave PAW DFT in VASP 6.6.1, with Gaussian smearing of 0.01 eV, and a correction of the energy for the cell's dipole. Structures, and every value that names no other method, are from r²SCAN+rVV10 on Γ alone, at its own lattice constant. Structures, paths and vibrations are on quicker settings (450 eV, coarser grids and softer datasets), and the values under energies are single points at 500 eV. At each minimum and top the next lower total moment was tried too. So was the next higher, if the free guest and the empty sheet have that much, if moments were opposed, or if the gap for turning a spin was under 1.2 eV. Where a low-lying state had two or more unpaired electrons on separate atoms, one start with those opposed was tried as well. The values of HSE06+D3(BJ), rev-vdW-DF2, RPBE+D3(0) are single points at those structures, from r²SCAN+rVV10's lowest spin state and any of another total within 0.4 eV, and not their own minima or saddles. D3 is added by the library dftd3, with no three-body term. Each value under energies includes the change that r²SCAN+rVV10 gave on a shifted 2×2 k-mesh. The periodic cell is neutral, with one guest, and the sheet free-standing, with no substrate or field. Spin is collinear, with no spin–orbit coupling. Energies are static, with no zero-point or thermal terms, except where they say so.", "search": "The learned potential PET-MAD-S 1.6 proposed the structures: it dropped the atom on up to ten spots of each face (or of one, where they're alike) and put it at 16 random places in the sheet, all within 2.5 Å of the cell's middle. The minima and tops given here were then relaxed in r²SCAN+rVV10, with every atom free and the cell fixed, by our own optimiser. A hop's images were roughly relaxed across it, each with a spring to its proposed place, and its saddle was then converged with no spring. A saddle's order was tested only in the guest's own vibrations. The atom was also dropped on any of the usual sites that those lacked in r²SCAN+rVV10 itself, and straight over the potential's best landing if that lay within the sheet and no other drop had reached it. The path is the lowest over all those hops, which may be joined through copies by symmetry. Hops that looked far lower than the highest weren't climbed. No path was tried on which the atom stays behind in place of one of the sheet's, or carries one away, so a lower route may exist.", "lab_check": "This kind missed its only measured barrier: r²SCAN+rVV10 gives 4.2 eV for H through flat graphene, four times the 1.0 eV that one lab infers for it (Sun et al., arXiv:1912.09220), perhaps of another process. H's binding to graphene is within 3% of a value inferred from its lifetime on graphite, and Si's bond in graphene's vacancy within 4% of its imaged length. Six of seven observed sites or moments are right. The exception is H on h-BN, which is seen on B in a thin film, and here rests unbonded. Nothing is checked for the chalcogenides, or for a barrier at a defect.", "known_errors": "The search can miss a lower path or minimum. Two random cases that were searched again, harder and from another seed, gave the same within 1 meV, which is too few to say how often. The cell's size is still untested for atoms. The other functionals are at the main one's lattice constant, so part of their spread is strain. In graphene and h-BN, RPBE gains about 0.8 eV for each Å by which the sheet's bonds lengthen in all, which can be most of a low barrier, and rev-vdW-DF2 a third of that. ", "definitions": "A minimum counts if the guest has pulled none of the sheet's atoms from its place, or else only where no other was found. A landing is the lowest such one that an atom dropped from that side relaxed into, which can lie within the sheet, or any lower one on the paths at over 2.2 Å from the middle on that side, if the way from there has the same top. A barrier is the path's top over that landing, so it leaves out the energy to get away again afterwards. The binding energy is the free atom's and the empty sheet's, less that of the deepest minimum that counts, which needn't lie on the path. A height is over the sheet's middle plane, as that lies about the atom.", "doubts": ["Some of these results are doubtful; see the notes after them."], "empty_sheet": {"cell": "W27Se54", "lattice_constant_A": 3.304, "faces_are_alike": true, "widest_straight_channel_radius_to_the_nuclei_A": 1.91, "cell_moment_muB": 0, "gap_between_the_cells_levels_at_Γ_eV": {"r²SCAN+rVV10": 1.68, "HSE06+D3(BJ)": 2.03}}, "free_atom_moment_muB": {"r²SCAN+rVV10": 1.0, "HSE06+D3(BJ)": 1.0, "rev-vdW-DF2": 1.0, "RPBE+D3(0)": 1.0}, "outcome": "In r²SCAN+rVV10 no hump of the path rises 0.02 eV over its highest minimum, so that minimum is given as its top. A trap lies on the path, out of which the atom has to climb about 1.3 eV in r²SCAN+rVV10, more than the barrier from above. In r²SCAN+rVV10 the top lies 2.0 eV under the free atom, so the barrier and any rate are only those of moving between two bound sites, and not of getting free.", "energies": {"barrier_from_above_eV": {"r²SCAN+rVV10": 0.0, "HSE06+D3(BJ)": 0.0, "rev-vdW-DF2": 0.0, "RPBE+D3(0)": 0.0}, "binding_energy_eV": {"r²SCAN+rVV10": 3.22, "HSE06+D3(BJ)": 3.6, "rev-vdW-DF2": 3.28, "RPBE+D3(0)": 3.08}, "top_over_the_free_atom_eV": {"r²SCAN+rVV10": -2.05, "HSE06+D3(BJ)": -2.08, "rev-vdW-DF2": -2.1, "RPBE+D3(0)": -2.09}, "top_over_the_deepest_minimum_eV": {"r²SCAN+rVV10": 1.17, "HSE06+D3(BJ)": 1.52, "rev-vdW-DF2": 1.18, "RPBE+D3(0)": 0.99}}, "agreement": {"barrier_from_above": "The 4 functionals span 0.000 eV, and agree on the sign.", "binding_energy": "The 4 functionals span 0.52 eV (16% of r²SCAN+rVV10's value), and agree on the sign.", "top_over_the_free_atom": "The 4 functionals span 0.050 eV (2% of r²SCAN+rVV10's value), and agree on the sign."}, "landing_from_above": {"height_A": 1.88, "nearest_neighbours_A": {"Se": [1.96, 2.01, 2.01], "W": [2.12]}, "moment_in_the_guest's_paw_sphere_muB": 0.01, "guest_bader_charge_e": 0.53, "largest_move_of_a_sheet_atom_A": 0.4, "sheet_bonds_opened": ["Se–W from 2.53 to 3.09 Å"], "cell_moment_muB": {"r²SCAN+rVV10": 1.0, "HSE06+D3(BJ)": 1.0, "rev-vdW-DF2": 1.0, "RPBE+D3(0)": 1.0}, "gap_between_the_cells_levels_at_Γ_eV": {"r²SCAN+rVV10": 0.53, "HSE06+D3(BJ)": 0.98}}, "deepest_minimum": {"height_A": 0.0, "nearest_neighbours_A": {"W": [2.05, 2.19, 2.2]}, "moment_in_the_guest's_paw_sphere_muB": 0.06, "guest_bader_charge_e": -0.09, "largest_move_of_a_sheet_atom_A": 0.37, "cell_moment_muB": {"r²SCAN+rVV10": 1.0, "HSE06+D3(BJ)": 1.0, "rev-vdW-DF2": 1.0, "RPBE+D3(0)": 1.0}, "gap_between_the_cells_levels_at_Γ_eV": {"r²SCAN+rVV10": 0.47, "HSE06+D3(BJ)": 0.89}}, "top_of_the_path": {"height_A": 1.88, "nearest_neighbours_A": {"Se": [1.96, 2.01, 2.01], "W": [2.12]}, "moment_in_the_guest's_paw_sphere_muB": 0.01, "guest_bader_charge_e": 0.53, "largest_move_of_a_sheet_atom_A": 0.4, "sheet_bonds_opened": ["Se–W from 2.53 to 3.09 Å"], "cell_moment_muB": {"r²SCAN+rVV10": 1.0, "HSE06+D3(BJ)": 1.0, "rev-vdW-DF2": 1.0, "RPBE+D3(0)": 1.0}, "gap_between_the_cells_levels_at_Γ_eV": {"r²SCAN+rVV10": 0.53, "HSE06+D3(BJ)": 0.98}, "energy_of_deforming_the_sheet_alone_eV": 1.84}, "path": {"about": "From above to below, in r²SCAN+rVV10 on the quicker settings and the coarser mesh. Energies count from the landing from above, and the images' include the smearing's entropy. Images are only roughly relaxed, on springs, and can lie a few per cent over a saddle. Of two humps in a hop that mirror each other only one was climbed.", "steps": [{"minimum_eV": 0.0, "height_A": 1.88, "nearest_neighbours_A": {"Se": [1.96, 2.01, 2.01], "W": [2.12]}}, {"hop": "climbed", "top_eV": -0.04, "images_height_A": [1.88, 1.8, 1.63, 1.45, 1.24, 1.03, 0.83, 0.64, 0.3, 0.0], "images_eV": [0.0, 0.0, -0.05, -0.04, -0.15, -0.25, -0.35, -0.73, -1.2, -1.28], "images_cell_moment_muB": [1.0, 1.0, 1.0, 1.0, 1.0, 1.0, 1.0, 1.0, 1.0, 1.0]}, {"minimum_eV": -1.28, "height_A": 0.0, "nearest_neighbours_A": {"W": [2.08, 2.1, 2.28]}}, {"hop": "a copy of another by symmetry", "top_eV": -0.04, "images_height_A": [-0.0, -0.3, -0.64, -0.83, -1.03, -1.24, -1.45, -1.63, -1.8, -1.88], "images_eV": [-1.28, -1.2, -0.73, -0.35, -0.25, -0.15, -0.04, -0.05, 0.0, 0.0], "images_cell_moment_muB": [1.0, 1.0, 1.0, 1.0, 1.0, 1.0, 1.0, 1.0, 1.0, 1.0]}, {"minimum_eV": 0.0, "height_A": -1.88, "nearest_neighbours_A": {"Se": [1.96, 2.01, 2.01], "W": [2.12]}}]}, "structures": {"about": "Cartesian positions in Å, from r²SCAN+rVV10, of the guest and then of 24 of the sheet's atoms about its way.", "cell": [[14.869, 8.585, 0.0], [-14.869, 8.585, 0.0], [0.0, 0.0, 17.0]], "empty": ["W 3.30 1.91 0.00", "Se -3.30 3.82 1.66", "Se -3.30 3.82 -1.66", "W 0.00 1.91 0.00", "Se 1.65 0.95 1.66", "Se 1.65 0.95 -1.66", "W -1.65 4.77 0.00", "Se 0.00 3.82 1.66", "Se 0.00 3.82 -1.66", "W 1.65 4.77 0.00", "Se 3.30 3.82 1.66", "Se 3.30 3.82 -1.66", "W 0.00 -3.82 0.00", "W -1.65 -0.95 0.00", "Se 0.00 -1.91 1.66", "Se 0.00 -1.91 -1.66", "W 1.65 -0.95 0.00", "Se 3.30 -1.91 1.66", "Se 3.30 -1.91 -1.66", "Se -3.30 -1.91 1.66", "Se -3.30 -1.91 -1.66", "W -3.30 1.91 0.00", "Se -1.65 0.95 1.66", "Se -1.65 0.95 -1.66"], "landing_from_above": ["B 0.01 2.05 1.87", "W 3.29 1.93 -0.01", "Se -3.31 3.82 1.67", "Se -3.29 3.83 -1.65", "W 0.00 1.90 -0.24", "Se 1.68 0.94 1.77", "Se 1.70 0.92 -1.75", "W -1.62 4.74 0.03", "Se 0.00 4.00 2.02", "Se 0.00 3.85 -1.73", "W 1.62 4.74 0.03", "Se 3.31 3.82 1.67", "Se 3.29 3.83 -1.65", "W 0.00 -3.83 -0.01", "W -1.62 -0.97 -0.03", "Se 0.00 -1.93 1.65", "Se 0.00 -1.93 -1.69", "W 1.62 -0.97 -0.03", "Se 3.28 -1.90 1.65", "Se 3.30 -1.92 -1.67", "Se -3.28 -1.90 1.65", "Se -3.30 -1.92 -1.67", "W -3.29 1.93 -0.02", "Se -1.67 0.94 1.76", "Se -1.71 0.91 -1.75"], "deepest_minimum": ["B -0.01 0.22 0.00", "W 3.30 1.92 0.00", "Se -3.28 3.83 1.66", "Se -3.28 3.83 -1.66", "W 0.00 2.28 0.00", "Se 1.62 0.96 1.62", "Se 1.62 0.96 -1.62", "W -1.63 4.83 0.00", "Se 0.00 4.00 1.77", "Se 0.00 4.00 -1.77", "W 1.63 4.83 0.00", "Se 3.29 3.83 1.66", "Se 3.29 3.83 -1.66", "W 0.00 -3.88 0.00", "W -1.76 -1.10 0.00", "Se 0.00 -2.01 1.67", "Se 0.00 -2.01 -1.67", "W 1.75 -1.09 0.00", "Se 3.35 -1.96 1.72", "Se 3.35 -1.96 -1.72", "Se -3.35 -1.97 1.72", "Se -3.36 -1.97 -1.72", "W -3.29 1.92 0.00", "Se -1.62 0.96 1.61", "Se -1.62 0.96 -1.62"], "top_of_the_path": ["B 0.01 2.05 1.87", "W 3.29 1.93 -0.01", "Se -3.31 3.82 1.67", "Se -3.29 3.83 -1.65", "W 0.00 1.90 -0.24", "Se 1.68 0.94 1.77", "Se 1.70 0.92 -1.75", "W -1.62 4.74 0.03", "Se 0.00 4.00 2.02", "Se 0.00 3.85 -1.73", "W 1.62 4.74 0.03", "Se 3.31 3.82 1.67", "Se 3.29 3.83 -1.65", "W 0.00 -3.83 -0.01", "W -1.62 -0.97 -0.03", "Se 0.00 -1.93 1.65", "Se 0.00 -1.93 -1.69", "W 1.62 -0.97 -0.03", "Se 3.28 -1.90 1.65", "Se 3.30 -1.92 -1.67", "Se -3.28 -1.90 1.65", "Se -3.30 -1.92 -1.67", "W -3.29 1.93 -0.02", "Se -1.67 0.94 1.76", "Se -1.71 0.91 -1.75"]}, "notes_on_the_results": {"doubts": ["1 of the proposed minima didn't relax in DFT, and could be lower."]}, "run_times": ["r²SCAN+rVV10 relaxations of the perfect sheet's unit in VASP, at eight lattice constants (3 atoms): 619 s on 32 vCPUs (AMD EPYC).", "r²SCAN+rVV10 relaxation in VASP, with any trials of other spin states, 9 runs (81 to 82 atoms): 376 to 22,207 s each on 32 vCPUs (AMD EPYC, Intel Xeon).", "a search for resting places and paths, by the learned potential PET-MAD-S 1.6 (82 atoms): 97 s on 8 vCPUs (Intel Xeon).", "r²SCAN+rVV10 relaxation of one image across its path, in VASP, 13 runs (82 atoms): 1,656 to 13,193 s each on 16 vCPUs (AMD EPYC, Intel Xeon).", "r²SCAN+rVV10 search for a saddle in VASP, with the guest's vibrations and any trials of other spin states there, 2 runs (82 atoms): 3,591 to 16,766 s each on 32 vCPUs (AMD EPYC).", "single points in VASP, with any trials of other spin states, by r²SCAN+rVV10, rev-vdW-DF2, RPBE+D3(0), 4 runs (1 to 82 atoms): 1,278 to 13,113 s each on 16 vCPUs (AMD EPYC, Intel Xeon).", "single points in VASP, with any trials of other spin states, by r²SCAN+rVV10, HSE06+D3(BJ), 3 runs (81 to 82 atoms): 2,302 to 9,132 s each on 32 vCPUs (AMD EPYC).", "single points in VASP, with any trials of other spin states, by r²SCAN+rVV10 (81 atoms): 1,095 s on 16 vCPUs (AMD EPYC).", "single points of the free guest in VASP, with no result as it ran out of memory: 790 s on 8 vCPUs (AMD EPYC).", "single points in VASP, with any trials of other spin states, by r²SCAN+rVV10, HSE06+D3(BJ) (1 atoms): 828 s on 8 vCPUs (AMD EPYC).", "single points in VASP, with any trials of other spin states, by r²SCAN+rVV10 (1 atoms): 112 s on 8 vCPUs (AMD EPYC)."]}